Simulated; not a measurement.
{"formula": "SrLa4Ag5", "space_group": "P4/mmm", "property": "relaxed structure and formation energy", "method": {"name": "r²SCAN", "program": "dft", "known_error": "On alloys and other crystals with few anions or none in our tests, it missed measured formation enthalpies by 0.05 eV per atom and volumes by 1.5% on average. Its competing phases and elements may have used any of our builds. Put on one zero, their energies agreed within 0.13 meV per atom in nine of ten, but about one magnetic run in fifty ended in another state."}, "notes": ["A learned potential took the relaxation's first steps, and DFT finished it. No distortion of lower symmetry was looked for, except any that an order of spins or orbitals brings, so the crystal may be unstable against one.", "The hull is built from a list of measured and predicted phases of these elements, in the same method. Most of those were relaxed by a learned potential and then loosely by DFT, which in a few left the potential's cell as it was.", "In our tests the cohesive energies of 22 transition metals missed by 0.4 eV per atom on average, and a compound carries its elements' errors in proportion.", "The states at the Fermi level are averaged over about 0.1 eV.", "A label such as La1 counts that element's sites, in the structure's order.", "The formation energy is relative to fcc Sr (ferromagnetic in r²SCAN, unlike the real metal; the moments lower that metal by about 8 meV per Sr atom), double hcp La and fcc Ag.", "Our list of phases has no other structure of this formula, so none was compared."], "structure": {"cell": {"a": 3.831, "c": 19.195}, "sites": [["Sr", "1a", 0, 0, 0], ["La", "2g", 0, 0, 0.203], ["La", "2g", 0, 0, 0.4016], ["Ag", "1d", 0.5, 0.5, 0.5], ["Ag", "2h", 0.5, 0.5, 0.1098], ["Ag", "2h", 0.5, 0.5, 0.3014]], "relaxed_in": "r²SCAN", "before_relaxation": {"source": "a calculated one from the Alexandria database", "space_group": "P4/mmm", "cell": {"a": 3.822, "c": 19.482}, "sites": [["Sr", "1a", 0, 0, 0], ["La", "2g", 0, 0, 0.2027], ["La", "2g", 0, 0, 0.4016], ["Ag", "1d", 0.5, 0.5, 0.5], ["Ag", "2h", 0.5, 0.5, 0.1093], ["Ag", "2h", 0.5, 0.5, 0.3012]]}}, "values": {"formation_energy_eV_per_atom": -0.257, "energy_above_hull_meV_per_atom": 16, "cohesive_energy_eV_per_atom": 3.44, "band_gap_eV": 0.0, "states_at_fermi_level_per_eV_per_atom": 0.73, "unenhanced_sommerfeld_coefficient_mJ_per_K2_per_mol_of_atoms": 1.71, "density_g_per_cm3": 6.97, "volume_Å3_per_atom": 28.17, "magnetic_order": "none", "dimensions_of_bonding": 3, "is_polar": false, "nearest_neighbours_Å": {"La–Ag": 3.25, "Sr–Ag": 3.43}, "neighbours": {"Sr": "8 Ag at 3.43 Å, 4 Sr at 3.83 Å and 2 La at 3.90 Å", "La1": "8 Ag (4 at 3.25 and 4 at 3.30 Å), 5 La (1 at 3.81 and 4 at 3.83 Å) and 1 Sr at 3.90 Å", "La2": "8 Ag (4 at 3.30 and 4 at 3.32 Å) and 6 La (1 at 3.78, 1 at 3.81 and 4 at 3.83 Å)", "Ag1": "8 La at 3.30 Å [cube]", "Ag2": "4 La at 3.25 Å, 4 Sr at 3.43 Å and 1 Ag at 3.68 Å", "Ag3": "8 La (4 at 3.30 and 4 at 3.32 Å) and 1 Ag at 3.68 Å"}, "lowest_mixture_of_other_formulas": [{"formula": "LaAg", "space_group": "Pnma", "share_of_atoms": 0.8, "formation_energy_eV_per_atom": -0.268, "structure_is_by_analogy": true}, {"formula": "SrAg", "space_group": "Pnma", "share_of_atoms": 0.2, "formation_energy_eV_per_atom": -0.29, "structure_is_from": "the Materials Project"}], "energy_above_that_mixture_meV_per_atom": 16}, "notes_on_the_results": {"notes": ["The relaxed crystal is itself among the listed phases, one from Alexandria.", "No lower state came from starting with parallel or opposed spins."]}, "run_times": {"relaxation_and_ground_state": ["The learned potential PET-MAD, first guess at the structure, which DFT may not use (10 atoms): 17 s on 4 vCPUs (AMD EPYC).", "r²SCAN single point, 10 runs (10 atoms): from 13 s (128 k-points, light settings) to 38 s (128 k-points, spin-polarised, light settings) on 4 vCPUs (AMD EPYC), summing to 4.2 min.", "r²SCAN single point, 2 runs (20 atoms, spin-polarised, light settings): 16 s (81 k-points) and 17 s (64 k-points) on 16 vCPUs (AMD EPYC).", "r²SCAN relaxation (10 atoms, 128 k-points, 5 steps): 32 s on 4 vCPUs (AMD EPYC).", "r²SCAN single point with band energies (10 atoms, 162 k-points, bands at 111 k-points): 14 s on 16 vCPUs (AMD EPYC).", "Together these used 33 vCPU-minutes."]}}